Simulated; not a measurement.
{"material": "amorphous SiO₂/largely crystalline HfO₂ with an oxide layer of Tm, at 3.6×10¹⁴ cations/cm²", "family": "thinner and thicker dipole layers between amorphous silica and largely crystalline hafnia", "design": {"dopant": "Tm", "codopant": null, "share": 50, "cations": 4}, "added_cations_1e14_per_cm2": {"Tm": 3.63}, "method": "Learned potentials made this structure. NEP89 quenched the two films, and PET-MAD relaxed them, and then, with every mass set to 25 u, melted the middle of the stack at 5000 K, held it at 3200 K for 4.5 ps, cooled it to 1400 K in 9 ps and then to 100 K, and relaxed it. r²SCAN in our DFT code at 500 eV (PAW, Γ point, dipole correction) then relaxed it for up to 12 steps, towards 0.12 eV/Å. Atoms tagged 0 stayed where the potentials put them, and those tagged 2 moved as one body. The undoped stacks' and crystalline oxides' values were calculated beforehand in our DFT code, with the same PAW files. A threshold shift is the vacuum step of a blank, which is the same stack with a layer of HfO₂, less this stack's. The learned potential is poor for open 4f shells, so it melted Lu in place of Tm, and only the DFT relaxation tells the two apart. There Tm is trivalent, with its 4f electrons held in the core, so their levels are left out of the gap. The blank's layer has as many cations as this one. What HSE06 adds to the blank is taken from a blank with eight. No cell was tested for whether bonds still join the silica to the hafnia.", "check_against_measurements": "At this dose the method failed its check. With La, Al and Y, mean shifts from the blank were 0.165 V off, where predicting no shift gives 0.166, though the three came out in the measured order. From the stack with no layer, which wasn't the check's zero, they were 0.05 V off. The measured values were interpolated or scaled from other doses, and the other elements and quantities are unchecked at this one. No measured shift was compared for Tm.", "limits": "There is no silicon channel, gate metal or fixed charge, and the layer was put at the interface by hand. The potentials have no explicit long-range electrostatics. PET-MAD's energies favour large dipoles more than r²SCAN's do, so it probably exaggerates differences between layers. The slab's free faces can set its gap. The melt's height is fixed by an assumed volume for each oxide, which the added thickness mostly repeats.", "note": "This is one small glass. Its step scatters from glass to glass by 0.6 to 1.2 V, depending on the layer, so only the mean of many is a prediction. A state's shares are as our DFT code divides it among the atoms, and another division would give other shares.", "caution": "Some of these results are doubtful; see the notes after them.", "zero_of_the_shifts": "The blank only adds HfO₂ to HfO₂, which should shift nothing, yet its vacuum step lies 0.21 ± 0.05 V from that of the stack with no layer, for an unknown cause. So the zero of these shifts is unsure by about that much, and those from the blank were mostly more negative than the measured ones. This layer's mean shift is negative from the blank and positive from the stack with no layer, so the calculation doesn't show which way it moves a threshold.", "threshold_shift_of_all_cells_V": {"mean": -0.012, "standard_error": 0.068, "cells": 128, "mean_from_the_stack_with_no_layer": 0.201}, "r2SCAN": {"vacuum_step_hafnia_less_silica_eV": -1.706, "slab_gap_eV": 4.455, "highest_filled_state_shares": {"Si": 0.0, "O": 0.94, "Hf": 0.06, "Tm": 0.0}, "lowest_empty_state_shares": {"Si": 0.0, "O": 0.39, "Hf": 0.61, "Tm": 0.0}, "threshold_shift_V": 0.474, "largest_force_left_eV_per_angstrom": 0.078, "dopants": {"Tm": {"effective_coordination_number": 4.57, "oxygen_bond_angstrom": 2.187, "share_of_its_oxygens_on_Si": 0.78, "share_of_its_oxygens_on_Hf": 0.33}}, "Si_O_Si_bridges": 40, "oxygens_on_one_Si": 16, "O_O_bonds": 0}, "structure_from_the_learned_potentials": {"cell_angstrom": [10.5, 10.5, 28.0], "elements": "Si Si O O Si O Si O Si Si O O O O O O Si O O Si O O Si O O O O O Si O O O O Si O O Si Si O O Si O Si Si O O Si Si O O O O O O Si O O O O O O O Si O O Si O Si Si O O Si O O O Hf Hf O Hf Hf O Hf Hf O O O O O O Hf O O O O O O O O O Hf Hf O O O Hf Hf O O O Hf O O O O Hf O Hf O O Hf Hf O Hf Hf Hf Hf O O O O O Hf O Hf O O O O O Hf O O O Hf Tm O Tm O Tm O O O O Tm", "tags": "1010111100011110001000011011000000011001111000111010100111000110000100011122122211121221221112212221211211121222212111221211212111222211212111221111111111", "positions_angstrom": [[7.447, 2.189, 14.197], [3.743, 7.962, 6.214], [4.117, 1.696, 14.58], [6.683, 7.696, 8.109], [10.255, 5.134, 10.836], [1.422, 8.002, 9.477], [8.39, 6.879, 12.584], [2.719, 5.67, 9.341], [7.82, 4.75, 7.267], [2.595, 2.684, 7.543], [5.491, 1.182, 6.38], [5.993, 6.906, 10.448], [5.3, 5.349, 14.916], [7.64, 8.176, 11.887], [6.249, 9.654, 10.116], [7.615, 5.301, 8.785], [2.109, 6.927, 8.523], [10.08, 1.79, 8.38], [8.933, 5.597, 11.706], [6.416, 6.373, 8.993], [4.412, 10.348, 8.342], [3.906, 3.559, 7.862], [4.159, 0.345, 6.806], [9.472, 7.427, 13.622], [10.324, 10.183, 14.021], [9.396, 4.462, 7.104], [3.673, 4.278, 13.196], [4.635, 1.128, 10.886], [6.806, 7.455, 6.497], [1.114, 6.364, 7.391], [6.284, 1.548, 8.877], [2.072, 2.208, 8.98], [2.573, 7.153, 5.362], [4.028, 4.717, 8.983], [5.128, 5.672, 8.33], [6.514, 1.159, 13.316], [10.264, 7.835, 9.531], [6.64, 1.864, 7.311], [7.368, 5.939, 6.242], [3.659, 6.818, 13.324], [3.767, 8.506, 13.139], [1.055, 5.354, 11.751], [10.214, 0.946, 15.044], [9.496, 8.738, 6.569], [3.752, 9.564, 5.914], [1.523, 3.654, 6.87], [6.244, 8.395, 11.126], [0.533, 2.172, 9.665], [4.296, 4.199, 10.505], [0.493, 5.216, 5.174], [7.086, 6.238, 13.331], [6.892, 3.44, 7.034], [2.377, 8.99, 12.562], [9.544, 8.254, 8.13], [1.056, 6.641, 5.799], [10.16, 6.212, 9.617], [9.899, 8.681, 10.809], [0.577, 1.121, 10.864], [3.296, 7.754, 7.778], [2.926, 1.389, 6.653], [8.011, 1.134, 6.914], [10.418, 3.632, 10.187], [3.828, 5.48, 14.312], [10.473, 7.84, 5.617], [5.292, 7.533, 5.881], [9.605, 1.288, 6.886], [10.063, 10.273, 6.504], [5.332, 0.423, 9.607], [0.107, 3.94, 6.166], [7.954, 8.522, 6.027], [10.096, 2.412, 5.777], [6.827, 5.103, 14.404], [2.954, 3.691, 17.359], [8.131, 3.569, 17.997], [1.87, 4.017, 21.009], [8.59, 0.516, 22.391], [5.614, 0.126, 15.002], [4.589, 7.522, 20.816], [3.343, 0.518, 22.4], [6.004, 2.268, 21.29], [6.71, 2.005, 15.623], [2.727, 2.234, 15.981], [9.906, 4.092, 18.665], [9.841, 4.02, 20.805], [0.194, 2.209, 19.1], [9.84, 0.519, 20.809], [4.639, 2.271, 22.767], [5.785, 9.314, 19.186], [4.589, 0.522, 20.813], [0.757, 5.768, 21.291], [0.531, 7.376, 16.844], [7.91, 0.788, 18.094], [5.752, 4.165, 17.28], [9.838, 7.519, 20.806], [1.87, 7.52, 21.011], [1.02, 1.883, 15.113], [9.888, 2.271, 22.765], [7.448, 9.269, 22.815], [7.447, 5.764, 22.82], [7.141, 9.261, 17.537], [6.004, 9.268, 21.293], [7.775, 5.168, 15.674], [9.004, 1.904, 14.42], [2.197, 2.268, 22.826], [9.885, 7.551, 18.597], [6.734, 2.291, 17.58], [8.663, 5.878, 18.808], [2.198, 9.269, 22.825], [0.556, 9.293, 19.157], [3.342, 7.518, 22.402], [7.119, 0.518, 20.999], [4.589, 4.026, 20.815], [1.869, 0.518, 21.012], [8.421, 7.633, 16.979], [0.757, 2.268, 21.294], [5.287, 2.242, 19.048], [7.18, 5.793, 17.485], [5.778, 5.768, 19.214], [9.889, 9.264, 22.765], [8.593, 7.515, 22.392], [1.669, 5.7, 17.112], [7.446, 2.266, 22.814], [4.174, 0.227, 18.671], [4.538, 7.552, 18.749], [0.756, 9.267, 21.294], [9.871, 0.349, 18.634], [7.12, 4.018, 21.0], [3.311, 6.013, 18.362], [0.323, 4.314, 16.95], [4.96, 8.615, 12.058], [7.116, 7.516, 21.007], [3.342, 4.018, 22.402], [9.888, 5.766, 22.762], [8.592, 4.016, 22.39], [10.012, 0.186, 16.504], [4.343, 9.213, 14.473], [4.639, 5.769, 22.777], [5.458, 0.233, 17.058], [2.196, 5.769, 22.822], [4.381, 4.234, 18.661], [3.271, 9.017, 18.557], [8.617, 9.142, 18.909], [4.641, 9.271, 22.771], [6.002, 5.766, 21.298], [9.58, 8.486, 15.349], [2.847, 0.974, 17.403], [4.8, 2.444, 12.461], [6.931, 3.633, 13.596], [3.018, 5.572, 11.591], [5.924, 7.508, 17.293], [7.326, 9.634, 15.505], [0.676, 5.797, 19.123], [2.671, 5.554, 15.386], [0.568, 9.886, 11.997]]}, "structure_after_r2SCAN": {"cell_angstrom": [10.5, 10.5, 28.0], "elements": "Si Si O O Si O Si O Si Si O O O O O O Si O O Si O O Si O O O O O Si O O O O Si O O Si Si O O Si O Si Si O O Si Si O O O O O O Si O O O O O O O Si O O Si O Si Si O O Si O O O Hf Hf O Hf Hf O Hf Hf O O O O O O Hf O O O O O O O O O Hf Hf O O O Hf Hf O O O Hf O O O O Hf O Hf O O Hf Hf O Hf Hf Hf Hf O O O O O Hf O Hf O O O O O Hf O O O Hf Tm O Tm O Tm O O O O Tm", "tags": "1010111100011110001000011011000000011001111000111010100111000110000100011122122211121221221112212221211211121222212111221211212111222211212111221111111111", "positions_angstrom": [[7.29, 2.102, 14.13], [3.743, 7.962, 6.214], [3.993, 1.648, 14.502], [6.683, 7.696, 8.109], [10.176, 5.117, 10.817], [1.403, 7.96, 9.51], [8.248, 6.756, 12.568], [2.699, 5.644, 9.31], [7.82, 4.75, 7.267], [2.595, 2.684, 7.543], [5.491, 1.182, 6.38], [5.94, 6.914, 10.432], [5.109, 5.306, 14.898], [7.58, 8.112, 11.904], [6.219, 9.66, 10.15], [7.615, 5.301, 8.785], [2.109, 6.927, 8.523], [10.08, 1.79, 8.38], [8.814, 5.509, 11.661], [6.416, 6.373, 8.993], [4.412, 10.348, 8.342], [3.906, 3.559, 7.862], [4.159, 0.345, 6.806], [9.303, 7.237, 13.657], [10.116, 10.076, 13.976], [9.396, 4.462, 7.104], [3.484, 4.264, 13.176], [4.583, 1.135, 10.85], [6.806, 7.455, 6.497], [1.114, 6.364, 7.391], [6.284, 1.548, 8.877], [2.072, 2.208, 8.98], [2.573, 7.153, 5.362], [4.028, 4.717, 8.983], [5.128, 5.672, 8.33], [6.385, 1.059, 13.253], [10.237, 7.814, 9.526], [6.64, 1.864, 7.311], [7.368, 5.939, 6.242], [3.558, 6.798, 13.306], [3.677, 8.469, 13.121], [0.959, 5.393, 11.74], [10.023, 0.863, 14.969], [9.496, 8.738, 6.569], [3.752, 9.564, 5.914], [1.523, 3.654, 6.87], [6.192, 8.386, 11.138], [0.53, 2.184, 9.651], [4.275, 4.204, 10.512], [0.493, 5.216, 5.174], [6.899, 6.116, 13.243], [6.892, 3.44, 7.034], [2.307, 8.953, 12.499], [9.544, 8.254, 8.13], [1.056, 6.641, 5.799], [10.086, 6.204, 9.611], [9.828, 8.679, 10.776], [0.562, 1.141, 10.86], [3.296, 7.754, 7.778], [2.926, 1.389, 6.653], [8.011, 1.134, 6.914], [10.394, 3.628, 10.168], [3.634, 5.458, 14.296], [10.473, 7.84, 5.617], [5.292, 7.533, 5.881], [9.605, 1.288, 6.886], [10.063, 10.273, 6.504], [5.322, 0.428, 9.603], [0.107, 3.94, 6.166], [7.954, 8.522, 6.027], [10.096, 2.412, 5.777], [6.614, 5.016, 14.349], [2.681, 3.604, 17.216], [7.846, 3.438, 17.929], [1.525, 3.872, 20.932], [8.244, 0.37, 22.314], [5.468, 0.056, 14.922], [4.243, 7.376, 20.739], [2.998, 0.373, 22.324], [5.659, 2.122, 21.213], [6.59, 1.887, 15.566], [2.551, 2.139, 15.848], [9.622, 3.951, 18.58], [9.495, 3.875, 20.728], [-0.091, 2.074, 19.042], [9.494, 0.373, 20.732], [4.294, 2.126, 22.69], [5.481, 9.176, 19.108], [4.244, 0.376, 20.736], [0.411, 5.623, 21.214], [0.241, 7.255, 16.788], [7.646, 0.662, 18.057], [5.462, 4.002, 17.191], [9.493, 7.374, 20.729], [1.524, 7.374, 20.934], [0.869, 1.745, 14.965], [9.542, 2.125, 22.688], [7.102, 9.124, 22.738], [7.101, 5.618, 22.743], [6.858, 9.115, 17.48], [5.659, 9.123, 21.216], [7.555, 5.035, 15.622], [8.856, 1.857, 14.321], [1.851, 2.123, 22.749], [9.582, 7.408, 18.528], [6.466, 2.149, 17.521], [8.362, 5.729, 18.746], [1.852, 9.123, 22.748], [0.25, 9.15, 19.084], [2.996, 7.373, 22.325], [6.773, 0.372, 20.922], [4.244, 3.88, 20.738], [1.524, 0.373, 20.935], [8.134, 7.492, 16.929], [0.411, 2.122, 21.217], [5.004, 2.106, 18.989], [6.895, 5.647, 17.422], [5.468, 5.618, 19.13], [9.543, 9.119, 22.688], [8.248, 7.369, 22.315], [1.376, 5.58, 17.036], [7.1, 2.12, 22.737], [3.912, 0.098, 18.568], [4.226, 7.416, 18.659], [0.41, 9.122, 21.217], [9.584, 0.226, 18.565], [6.774, 3.873, 20.923], [3.004, 5.872, 18.304], [0.039, 4.183, 16.866], [4.918, 8.601, 12.094], [6.77, 7.37, 20.93], [2.996, 3.872, 22.324], [9.542, 5.62, 22.685], [8.247, 3.87, 22.313], [9.784, 0.153, 16.438], [4.152, 9.157, 14.495], [4.293, 5.623, 22.7], [5.244, 0.146, 16.976], [1.85, 5.623, 22.744], [4.09, 4.09, 18.568], [3.0, 8.899, 18.41], [8.323, 9.008, 18.841], [4.295, 9.125, 22.694], [5.656, 5.62, 21.221], [9.335, 8.396, 15.321], [2.653, 0.893, 17.274], [4.712, 2.476, 12.412], [6.693, 3.535, 13.55], [2.928, 5.597, 11.55], [5.64, 7.365, 17.227], [7.138, 9.516, 15.46], [0.375, 5.652, 19.045], [2.459, 5.58, 15.342], [0.489, 9.882, 11.969]]}, "notes_on_the_results": {"known_limit": "Where our DFT code holds a lanthanide's 4f shell in the core, it uses pslibrary's PAW files with an added f projector. That projector was set by agreement with VASP, so a repeat in VASP isn't wholly independent. "}, "run_times": ["melt and quench of 2 cells with the learned potential PET-MAD, 64 runs (154 atoms): 1,906 to 5,126 s each on 4 vCPUs (AMD EPYC, Intel Xeon).", "r²SCAN relaxation in our DFT code, 128 runs (154 atoms): 114 to 823 s each on 16 vCPUs (AMD EPYC, Intel Xeon).", "HSE06 single point in our DFT code, 4 runs (154 atoms): 477 to 564 s each on 16 vCPUs (AMD EPYC)."]}